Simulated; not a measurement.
{"formula": "C9H14Br4", "space_group": "P-1", "property": "spin–orbit splittings at the band edges", "method": {"name": "r²SCAN with spin–orbit coupling", "program": "dft", "known_error": "In our tests on 11 semiconductors with no atom heavier than tellurium, r²SCAN's split-off energies were typically 5% under the measured ones (in Carrier and Wei, arXiv:cond-mat/0403409), while its gaps are usually too narrow, and its spin splittings have had only one test against measurement (Sakano et al., arXiv:1205.3005)."}, "notes": ["The bands, and so the gap, were made self-consistent with spin–orbit coupling, with no atom moved.", "The crystal has an inversion, which with time reversal keeps every level twofold, so no band's spins are split.", "Coordinates of k are in the reciprocal axes of the conventional cell.", "The remaining notes are on the crystal's structure and ground state.", "In a crystal of molecules, the gap in r²SCAN+rVV10 was typically 35 to 45% narrower than by G₀W₀ in our tests."], "structure": {"cell": {"a": 7.259, "b": 9.118, "c": 9.326, "alpha": 100.82, "beta": 91.84, "gamma": 99.24}, "sites": [["C", "2i", 0.0166, 0.2676, 0.253], ["C", "2i", 0.0511, 0.8337, 0.6413], ["C", "2i", 0.082, 0.7807, 0.9], ["C", "2i", 0.2476, 0.8315, 0.5927], ["C", "2i", 0.2876, 0.7597, 0.9147], ["C", "2i", 0.307, 0.6756, 0.5557], ["C", "2i", 0.3286, 0.612, 0.8197], ["C", "2i", 0.3488, 0.7695, 0.0751], ["C", "2i", 0.4198, 0.6318, 0.6775], ["H", "2i", 0.006, 0.3848, 0.3009], ["H", "2i", 0.002, 0.7139, 0.9704], ["H", "2i", 0.0318, 0.9502, 0.6811], ["H", "2i", 0.0719, 0.8991, 0.9422], ["H", "2i", 0.1651, 0.2655, 0.2395], ["H", "2i", 0.185, 0.5875, 0.5169], ["H", "2i", 0.2007, 0.5275, 0.7984], ["H", "2i", 0.2634, 0.8888, 0.5], ["H", "2i", 0.3422, 0.9053, 0.6803], ["H", "2i", 0.3776, 0.8564, 0.8848], ["H", "2i", 0.3955, 0.6753, 0.4631], ["H", "2i", 0.4249, 0.5634, 0.882], ["H", "2i", 0.466, 0.5249, 0.6326], ["H", "2i", 0.4525, 0.2836, 0.2948], ["Br", "2i", 0.1311, 0.2279, 0.5356], ["Br", "2i", 0.2296, 0.5928, 0.1496], ["Br", "2i", 0.2881, 0.9504, 0.2025], ["Br", "2i", 0.3774, 0.2175, 0.901]], "relaxed_in": "r²SCAN+rVV10", "starting_structure": "a measured one from the Crystallography Open Database"}, "values": {"r²SCAN_gap_without_the_coupling_eV": 3.75, "r²SCAN_gap_with_the_coupling_eV": 3.68, "valence_top_at": "zone-boundary point k = (0, 0.5, 0)", "conduction_bottom_at": "near k = (−0.04, 0.04, 0.25)", "valence_spin_splitting_meV": 0, "valence_spin_splitting_coefficient_α_eV_Å": 0, "conduction_spin_splitting_meV": 0, "conduction_spin_splitting_coefficient_α_eV_Å": 0}, "ground_state": {"method": "r²SCAN+rVV10", "program": "dft", "energy_above_hull_meV_per_atom": 92, "magnetic_order": "none"}, "notes_on_the_results": {"notes": ["Without the coupling, the valence edge at the zone-boundary point k = (0, 0.5, 0) has three levels within 138 meV. With it, the second pair of levels there lies 114 meV lower than the first, and the third 226 meV lower. The closest fit to one threefold level has a split-off energy of 140 meV. That doesn't count as a value, since without the coupling another level lies only 50 meV beyond them, and may be among those pairs.", "Without the coupling, the conduction edge isn't a threefold level that lies clear of the other bands, so it gets no split-off energy."]}, "run_times": {"this_property": ["r²SCAN single point, 2 runs (54 atoms): 6 s (18 k-points) and 14 s (72 k-points) on 16 vCPUs (AMD EPYC).", "r²SCAN single point with band energies, 3 runs (54 atoms, 18 k-points): from 9 s (bands at 30 k-points) to 44 s (bands at 78 k-points) on 16 vCPUs, summing to 62 s.", "r²SCAN+SOC single point with band energies (54 atoms, 18 k-points, with a search for the band edges over many further k-points): 22 s on 16 vCPUs (AMD EPYC).", "Together these used 28 vCPU-minutes."]}}